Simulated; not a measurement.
{"formula": "BPO4", "space_group": "I-4", "property": "the band gap as a Kohn–Sham gap plus an explicit derivative discontinuity", "method": {"name": "the GLLB-SC potential, starting from the crystal as relaxed in r²SCAN", "program": "GPAW 26.7.0", "run_in": "GLLB-SC", "in_general": "Kuisma and colleagues' potential (2010) models exact exchange, and jumps when an electron is added. It runs self-consistently on the ground state's structure, in any antiferromagnetic order, without spin–orbit coupling. Against measured gaps (Tran and Blaha's list, 2017), at measured cells, ours err by 0.35 eV without bias for 29 common s–p semiconductors. They average 0.8 eV too high for 19 wide-gap insulators, and 0.9 too low for four copper(I) compounds. GPAW gives the levels and the discontinuity, and our own scripts find the band edges. Any check in JDFTx uses pseudopotentials from an atomic solver of our own, since it can't read GPAW's files."}, "structure": {"cell": {"a": 4.352, "c": 6.659}, "sites": [["B", "2a", 0, 0, 0], ["P", "2c", 0, 0.5, 0.25], ["O", "8g", 0.1387, 0.2414, 0.1231]], "relaxed_in": "r²SCAN", "starting_structure": "a measured one from the Crystallography Open Database"}, "values": {"band_gap_in_GLLB-SC_in_eV": 11.85, "excess_of_the_least_direct_gap_over_the_band_gap_in_GLLB-SC_in_eV": 0.17}, "notes_on_the_results": {"notes": ["Band gap in GLLB-SC, by GPAW, on the structure that r²SCAN gave: 11.85 eV, indirect, from the zone-boundary point k = (0.5, 0, 0.5) to Γ. The least direct gap is 12.03 eV, at Γ. Here k is in the reciprocal axes of the conventional cell.", "The Kohn–Sham levels lie 8.69 eV apart, and the derivative discontinuity raises the empty ones by 3.16 eV.", "Band gap in r²SCAN itself, by our DFT code in the ground state: 8.26 eV, indirect, from the zone-boundary point k = (0, 0, 1) to Γ."]}, "run_times": {"this_calculation": ["GPAW, GLLB-SC ground state and band-edge search (6 atoms, 144 k-points): 49 s on 16 vCPUs (AMD EPYC)."]}}